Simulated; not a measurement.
{"property": "core-level binding energies and their shifts (XPS)", "surface": "bare C54-TiSi₂(001)", "species": "SiHMe3 (trimethylsilane), adsorbed whole. 1 of its H is bonded to 1 Ti of the surface.", "structure_from": "r²SCAN+rVV10 in our DFT code relaxed it, after a search with a learned potential. It's the lowest structure found in which the adsorbate stays whole, but the search also met a lower product of a reaction. In that functional it lies at -0.89 eV from the clean slab and the free adsorbate.", "series": ["Core levels after adsorption of trimethylsilyl compounds, Me3SiX, on bare C54-TiSi₂(001), changing the group X", "Core levels after adsorption of the methylsilanes on bare C54-TiSi₂(001), changing the number of methyl groups", "Core levels after adsorption of SiHMe3 on bare silicides and aluminides, changing the compound"], "slab": "The slab was cut from the bulk crystal, with 4 atomic layers. The lowest 2 are held at the bulk's places. Here its cell has 32 Ti, 65 Si, 10 H and 3 C in all, on 1.57 nm², which makes 0.64 of the added species per nm². This four-layer slab takes a slight (2×1) distortion, which is calculated and not a measured one. The clean face is metastable, as a rearranged form of a slab of 96 atoms lies about 1.1 eV lower in r²SCAN+rVV10.", "definition": "A binding energy is the energy that takes one electron out of that atom's core shell, with the other electrons relaxed and the nuclei held, as in the main line of an X-ray photoelectron spectrum (XPS). It counts from the Fermi level. For a shift from a gas, the clean face's work function is added. A shift is this line less the other, so that a positive one is a higher binding energy. Its initial-state part is the change in the depth of the shell's Kohn–Sham level without a hole, and its final-state part is the rest, which is negative where the hole is better screened. Satellites, multiplets and vibrations are left out.", "method": "Plane-wave PAW DFT in VASP 6.6.1, in r²SCAN, RPBE and PBEsol, all on that one structure, with a cutoff of 450 eV, real-space projectors, Gaussian smearing of 0.15 eV, a Γ-centred 3×3 mesh, and the Coulomb kernel cut off across the vacuum. The PAW files are Ti_sv, Si_GW, H and C. Each energy is the difference of two self-consistent total energies, with and without the hole (ΔSCF). The hole is spherical and has no spin, and the rest of the core is frozen. The runs have no spin. The electron goes to the Fermi level. Our own classical correction, for a charge and its mirror image with the calculated dipole, takes out the repulsion of the hole's periodic images. Charges are Bader's, from critic2, and count the hole's own. They're only a rough guide to a shift, since a hole makes its atom's basin swell, and the border between two atoms of one element moves easily. So a species' gain of Bader electrons overstates what the hole draws from the slab, most of all where its atom is bonded to the surface. A bond here is a distance within about 0.4 Å of the sum of two covalent radii.", "scale": "The calculation gives only differences, so each functional is made to match one measured line of each element, which no shift depends on: Si 2p3/2 at 107.1 eV in SiH4 gas (our estimate from the 107.3 eV that Ozaki et al., 2016 give for Si 2p, which we take for the doublet's centre); C 1s at 290.84 eV in CH4 gas (as given by Wang and Chong, 2025); Ti 2p3/2 at 453.8 eV from the Fermi level in titanium (as given by the X-Ray Data Booklet).", "known_errors": "Our lab check was on faces of metals, clean and with atoms or small molecules. r²SCAN missed 19 measured shifts of the substrate's own top atoms by 0.07 eV on average, or 20% of their mean size (RPBE by 0.06 eV and PBEsol by 0.06 eV), and by 0.1 at most, and had the right sign in 15 of the 15 of 0.2 eV or more. It missed 34 binding energies by 0.20 eV on average, or 0.05% (RPBE by 0.26 eV and PBEsol by 0.27 eV), and by 0.7 at most. In a change of those from one species or surface to another it missed by 0.29 eV, or 23% of the changes' mean size. That met our own marks. It had no case like this one, with such a species on this sort of substrate, so these values' errors may be larger. The scale of Ti is set in a metallic crystal, and carries over to other materials less well. On such scales r²SCAN's binding energies of gases were off from measurements by -0.1 to +0.1 eV for Sn, -1.2 to -0.3 eV for Ti, -1.1 to -0.3 eV for Cr, +0.3 to +0.4 eV for Fe and +0.2 to +0.9 eV for Co (at most 0.3%), and no other element was tested. A distance between such a line and another element's has that error too, and shifts between like compounds should be surer. On the molecules by which we chose the PAW files, r²SCAN's shifts differed on average from those of all-electron PySCF, whose whole core relaxes, by 0.18 eV for Si (7%; 6 molecules; 0.11 eV in the final-state part alone), 0.05 eV for C (1%; 10 molecules; 0.03 eV in the final-state part alone) and 0.09 eV for Ti (3%; 3 molecules; 0.10 eV in the final-state part alone). In tests on Al, Cu or Ru, a line moved by 0.02 eV on average and 0.07 at most with the holes twice as far apart, at the same coverage (6 holes, in PBEsol); by 0.01 eV on average and 0.02 at most with a finer k-mesh (6 holes, in PBEsol); by 0.04 eV on average and 0.14 at most with a cutoff of 600 eV and exact projectors (6 holes, in r²SCAN). At the top of a tall species the holes' distance moved one by 0.11 eV. No thicker slab of a metal was tested. No shift of a surface species from a free molecule was checked against measurements, and such a one also has the error of the face's vacuum level. The lines are for this coverage, and include the field of the species in the other cells. In three PBEsol tests outside metals, a quarter of the coverage moved a line by 0.14 to 0.37 eV, or 14 to 27% of the species' change to the vacuum level. A line also depends on its structure: bonds 0.02 Å shorter moved one molecule's Hf 4f by 0.22 eV.", "substrate": {"about": "Its own lines are of a hole in a supercell of 108 atoms of the bulk crystal, at the slab's calculated lattice. The scales' crystals have lattices of their own, so even a pure metal's line can differ a little from the one that sets its scale.", "binding_energy_eV": {"Ti 2p3/2": {"r²SCAN": 453.35, "RPBE": 453.39, "PBEsol": 453.36}, "Si 2p3/2": {"r²SCAN": 98.97, "RPBE": 99.08, "PBEsol": 99.16}}, "clean_face's_work_function_eV": {"r²SCAN": 3.76, "RPBE": 3.66, "PBEsol": 3.84}, "work_function_with_the_species_in_r²SCAN_eV": 3.34}, "lines": [{"line": "Si 2p3/2", "atom": "Si1", "which_is": "Si in SiHMe3, bonded to H and 3 C", "atoms_like_it_with_itself": 1, "bond_lengths_ang": {"H": [1.51], "C": [1.86, 1.86, 1.86]}, "height_over_the_clean_face's_outermost_heavy_atom_ang": 3.3, "binding_energy_eV": {"r²SCAN": 101.31, "RPBE": 101.27, "PBEsol": 101.2}, "shifts": [{"from": "the substrate's own line", "eV": {"r²SCAN": 2.34, "RPBE": 2.19, "PBEsol": 2.04}, "initial-state_part_in_r²SCAN_eV": 0.67, "final-state_part_in_r²SCAN_eV": 1.67}, {"from": "free SiHMe3's Si bonded to H and 3 C", "eV": {"r²SCAN": -0.9, "RPBE": -1.0, "PBEsol": -0.95}, "initial-state_part_in_r²SCAN_eV": 1.07, "final-state_part_in_r²SCAN_eV": -1.97}], "in_r²SCAN": {"bader_charge_without_and_with_the_hole_e": [2.76, 1.75], "species'_gain_of_bader_electrons_with_the_hole": 0.38, "correction_for_the_hole's_images_already_included_eV": -0.08}}, {"line": "C 1s", "atom": "C2", "which_is": "C in SiHMe3, bonded to 3 H and Si", "atoms_like_it_with_itself": 3, "bond_lengths_ang": {"H": [1.09, 1.09, 1.09], "Si": [1.86]}, "height_over_the_clean_face's_outermost_heavy_atom_ang": 3.7, "doubt": "With a hole in every cell the work function is under 2 eV, so the species probably draws too many electrons. In one such test, putting the holes twice as far apart cut those by 30%, and the line by 0.11 eV.", "binding_energy_eV": {"r²SCAN": 285.03, "RPBE": 285.04, "PBEsol": 284.97}, "shifts": [{"from": "free SiHMe3's C bonded to 3 H and Si", "eV": {"r²SCAN": -1.13, "RPBE": -1.21, "PBEsol": -1.17}, "initial-state_part_in_r²SCAN_eV": 0.62, "final-state_part_in_r²SCAN_eV": -1.75}], "in_r²SCAN": {"bader_charge_without_and_with_the_hole_e": [-0.8, -1.45], "species'_gain_of_bader_electrons_with_the_hole": 0.3, "range_of_the_like_atoms'_initial-state_shifts_from_this_one_eV": [-0.03, 0.03], "correction_for_the_hole's_images_already_included_eV": -0.1}}, {"line": "Ti 2p3/2", "atom": "Ti3", "which_is": "surface Ti bonded to H and 8 Si", "atoms_like_it_with_itself": 1, "bond_lengths_ang": {"H": [1.93], "Si": "2.53 to 2.88"}, "height_over_the_clean_face's_outermost_heavy_atom_ang": 0.0, "binding_energy_eV": {"r²SCAN": 453.78, "RPBE": 453.79, "PBEsol": 453.76}, "shifts": [{"from": "the substrate's own line", "eV": {"r²SCAN": 0.43, "RPBE": 0.4, "PBEsol": 0.4}, "initial-state_part_in_r²SCAN_eV": 0.76, "final-state_part_in_r²SCAN_eV": -0.33}], "in_r²SCAN": {"bader_charge_without_and_with_the_hole_e": [1.25, 0.84], "correction_for_the_hole's_images_already_included_eV": 0.0}}], "agreement_of_the_functionals": {"shifts_whose_sign_they_agree_on": 4, "shifts_whose_sign_they_disagree_on": 0, "their_mean_span": "0.12 eV, or 10% of the shifts' mean size"}, "clean_face's_top_atoms'_binding_energies_in_r²SCAN_eV": ["Si bonded to 2 Si and 4 Ti, 0.1 Å deep: 99.04", "Ti bonded to 8 Si, 0.1 Å deep: 453.74", "Ti bonded to 10 Si, 2.2 Å deep: 453.35", "Ti bonded to 10 Si, 2.1 Å deep: 453.68", "Si bonded to 2 Si and 5 Ti, 2.2 Å deep: 99.11"], "structure": {"about": "In Å, with z along the outward normal. The atoms with lines are numbered, and the rest of the species and the slab's nearest atoms follow.", "cell_ang": [[12.547, 0.0, 0.0], [-1.763, 12.492, 0.0], [0.0, 0.0, 22.0]], "atoms": ["Si1 0.00 0.00 0.00", "C2 1.31 -1.27 0.34", "Ti3 0.00 0.02 -3.39", "H -0.30 0.00 -1.48", "C -1.65 -0.47 0.72", "H -2.42 0.24 0.43", "H -1.61 -0.50 1.82", "H -1.96 -1.46 0.37", "C 0.52 1.73 0.46", "H -0.22 2.46 0.12", "H 1.48 1.98 0.00", "H 0.62 1.82 1.54", "H 2.26 -0.99 -0.13", "H 1.48 -1.36 1.42", "H 1.02 -2.25 -0.04", "Si -0.41 1.33 -5.51", "Si 0.53 -1.29 -5.55", "Si 0.88 -2.43 -3.43", "Si 1.91 1.95 -3.36", "Si 2.75 -0.43 -3.36", "Si -2.70 0.73 -3.43", "Si -0.85 2.70 -3.34", "Si -1.64 -2.34 -3.43", "Ti -2.17 -0.81 -5.46", "Ti 2.32 0.75 -5.57"]}, "run_times": ["the ground state of a slab in VASP, in PBEsol and then RPBE and then r²SCAN (110 atoms): 1,858 s on 16 vCPUs (AMD EPYC).", "a core hole of a slab in VASP, in PBEsol and then RPBE and then r²SCAN, 3 runs (110 atoms): 2,137 to 3,881 s each on 16 vCPUs (AMD EPYC, Intel Xeon)."]}